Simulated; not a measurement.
{"material": "amorphous Ge₂₁As₂₀S₅₉", "family": "selector and phase-change alloys", "design": {"base": "S", "second": "As", "second_percent": 20, "third": "Ge", "third_percent": 21, "fourth": null, "fourth_percent": 0}, "nominal_atomic_percent": {"As": 20.0, "Ge": 21.0, "S": 59.0}, "method": "A learned potential (a NEP) cooled 6 melts of about 100 atoms (starting temperature 1200 K) at 0.7 K/ps, under 0.3 GPa, and another, PET-MAD, annealed them. r²SCAN+rVV10 then relaxed each glass's atoms and volume at 0 K. The melts were cooled under a load, which was chosen to bring six trial glasses near their measured densities. So fast a quench leaves more disorder than a real glass has, and the composition may really crystallise or unmix. VASP then calculated the cells in r²SCAN+rVV10 at one k-point, without spin. A cell counts as relaxed if no force is over 0.15 eV/Å. A learned potential proposes how the ions follow a strain or a field, and directions in which it slides are pinned. That can leave one cell's modulus a fifth too high. The moduli are Voigt's averages, an upper bound. Neighbours are counted within 0.4 Å of the sum of their covalent radii but not across four-membered rings, and their means are over the atoms. The mean bond length averages each kind of bond's median. The formation energy is from the elements' crystals and molecules, whose runs had their own cutoff and k-meshes, with no correction. The electrons' responses are plain r²SCAN's. The spectrum is of independent electrons on a finer mesh, with the empty bands raised by HSE06's shift. Tauc's line is fitted where α is 100,000 to 400,000 per cm. The index is at 1550 nm, from that spectrum alone. The index leaves out the defects' absorption, below the Tauc gap or under 0.25 eV in r²SCAN. A nearly gapless cell's index can be a fifth from the others'.", "check_against_measurements": {"summary": "Against measurements on chalcogenide films and glasses, this method's mean error, and its root-mean-square error in a change, were: density 3% low and 4% (32 cases, and 1 with no value); Young's modulus 14% low and 20% (32 cases); index 7% high and 11% (18 cases); dielectric constant κ 4% high and 24% (8 cases, and 2 with no value); Tauc gap 22% low and 29% (27 cases). Over amorphous materials of all sorts, they were 1% high and 2% for 50 bond lengths, and 1% high and 13% for 53 coordination numbers. Between like materials the Tauc gap did no better than predicting no change. There were too few cases to judge dielectric constant κ. No formation energy or thermal conductivity was compared.", "properties": {"density": {"bar": "met", "least_change_taken_as_resolved": "10%"}, "Young's modulus": {"bar": "missed, with an error in a change of 20%, against a bar of 13% and 44% for predicting no change", "least_change_taken_as_resolved": "22%"}, "refractive index": {"bar": "missed, with an error in a change of 11%, against a bar of 3.5% and 22% for predicting no change", "least_change_taken_as_resolved": "13%"}, "mean bond length": {"bar": "missed, with an error in a change of 2.7% among films, against a bar of 2% and 22% for predicting no change", "least_change_taken_as_resolved": "4%"}, "mean coordination number": {"bar": "missed, with an error in a change of 13% (15% among films), against a bar of 10% and 69% for predicting no change", "least_change_taken_as_resolved": "17%"}}, "failed": {"Tauc gap, between like materials": "an error in a change of 29%, against a bar of 9% and 24% for predicting no change"}}, "remarks": ["Tauc's line is fitted to the cells' mean r²SCAN spectrum of independent electrons, raised by that much, where α is 100,000 to 400,000 cm⁻¹."], "density_g_per_cm3": {"mean": 3.013, "standard_error": 0.017, "cells": 6}, "youngs_modulus_gpa": {"mean": 15.739, "standard_error": 1.074, "cells": 6}, "refractive_index": {"mean": 2.312, "standard_error": 0.021, "cells": 4}, "static_dielectric_constant": {"mean": 7.48, "standard_error": 0.358, "cells": 4}, "tauc_gap_ev": {"mean": 2.201, "standard_error": 0.068, "cells": 4}, "mean_coordination": {"mean": 2.613, "standard_error": 0.007, "cells": 6}, "mean_bond_length_angstrom": {"mean": 2.273, "standard_error": 0.001, "cells": 6}, "formation_energy_ev_per_atom": {"mean": -0.2, "standard_error": 0.006, "cells": 6}, "reuss_lower_bound_on_youngs_modulus_gpa": 12.259, "neighbours": {"As": {"As": {"number": 0.85, "median_distance_angstrom": 2.525}, "Ge": {"number": 0.183, "median_distance_angstrom": 2.494}, "S": {"number": 1.967, "median_distance_angstrom": 2.271}}, "Ge": {"As": {"number": 0.175, "median_distance_angstrom": 2.494}, "S": {"number": 3.762, "median_distance_angstrom": 2.238}}, "S": {"As": {"number": 0.667, "median_distance_angstrom": 2.271}, "Ge": {"number": 1.339, "median_distance_angstrom": 2.238}}}, "spectrum": {"note": "Near and below the gap it includes the defect states that so fast a quench leaves.", "photon_energy_ev": [1.2, 1.7, 2.2, 2.7, 3.2, 3.7, 4.2, 4.7, 5.2], "epsilon_2": [0.143, 0.117, 0.239, 0.951, 2.191, 3.615, 4.903, 5.667, 6.347]}, "notes_on_the_results": {"remarks": ["HSE06's highest filled and lowest empty levels at Γ, which may be a defect's, lie 0.75, 2.56, 2.21, 1.90 eV apart in the cells. It puts the six levels on each side of the gap 0.59 eV further apart, on average, than r²SCAN does.", "The cells' own indices are 2.358, 2.264, 2.331, 2.293, and those cells' mean density is 3.027 g/cm³."]}, "run_times": ["melt and quench on a learned NEP in LAMMPS, and an anneal on PET-MAD-S 1.6, 6 runs (100 atoms): 1,213 to 1,430 s each on 4 vCPUs (AMD EPYC).", "r²SCAN+rVV10 relaxation in VASP, 6 runs (100 atoms): 318 to 749 s each on 16 vCPUs (AMD EPYC, Intel Xeon).", "r²SCAN response to a field in VASP, 4 runs (100 atoms): 1,762 to 3,090 s each on 16 vCPUs (AMD EPYC).", "r²SCAN+rVV10 force constants in VASP, 4 runs (100 atoms): 526 to 669 s each on 16 vCPUs (AMD EPYC).", "r²SCAN+rVV10 elastic constants in VASP, 6 runs (100 atoms): 755 to 1,237 s each on 16 vCPUs (AMD EPYC).", "HSE06 levels in VASP, 4 runs (100 atoms): 141 to 218 s each on 16 vCPUs (AMD EPYC, Intel Xeon).", "r²SCAN optical spectrum in VASP, 4 runs (100 atoms): 422 to 841 s each on 16 vCPUs (AMD EPYC, Intel Xeon)."]}